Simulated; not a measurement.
{"formula": "C12H8CdN2O4S", "space_group": "P-42_1m", "property": "electronic permittivity and Born charges", "method": {"name": "HSE06 perturbation theory, with the ions held, on the structure from r²SCAN+rVV10", "program": "dft", "known_error": "In our tests of HSE06 on 19 crystals without moments, the electronic permittivity was typically 2% from the measured one, and at worst 35% too low, but no tested crystal was molecular or hydrogen-bonded."}, "notes": ["The indices and the reflectance, at normal incidence, hold well below the gap and above the vibrations, and the polarisability is by Clausius and Mossotti's relation. A single permittivity is a mean over directions, and the single index and the reflectance follow from the mean electronic permittivity. The principal indices are listed lowest first, and the birefringence is their spread.", "Tensors have x along a and y in the plane of a and b, and a Born tensor is that of the atom at its site's listed position, with a row for each direction of the field. An element's sites are numbered in the structure's order.", "The remaining notes are on the crystal's structure and ground state.", "The gap in r²SCAN+rVV10 is typically 20 to 30% too narrow, by our tests."], "caution": "Some of these results are doubtful; see the notes after them.", "structure": {"cell": {"a": 6.857, "c": 14.312}, "sites": [["N", "2c", 0, 0.5, 0.1275], ["N", "2c", 0, 0.5, 0.7987], ["H", "4e", 0.2128, 0.7128, 0.1341], ["H", "4e", 0.2116, 0.7116, 0.7937], ["H", "4e", 0.2222, 0.7222, 0.3075], ["H", "4e", 0.222, 0.722, 0.6183], ["Cd", "2c", 0, 0.5, 0.966], ["C", "2c", 0, 0.5, 0.322], ["C", "2c", 0, 0.5, 0.4208], ["C", "2c", 0, 0.5, 0.5055], ["C", "2c", 0, 0.5, 0.6042], ["C", "4e", 0.1191, 0.6191, 0.175], ["C", "4e", 0.1189, 0.6189, 0.7514], ["C", "4e", 0.124, 0.624, 0.2716], ["C", "4e", 0.1241, 0.6241, 0.6546], ["O", "8f", 0.0168, 0.8268, 0.9387], ["S", "2a", 0, 0, 0]], "relaxed_in": "r²SCAN+rVV10", "starting_structure": "a measured one from the Crystallography Open Database"}, "values": {"electronic_permittivity": 2.79, "refractive_index": 1.67, "principal_refractive_indices": [1.53, 1.53, 1.919], "birefringence": 0.389, "reflectance_below_the_gap": 0.063, "electronic_polarisability_Å3_per_formula_unit": 30.0, "electronic_permittivity_tensor": [[2.34, 0, 0], [0, 2.34, 0], [0, 0, 3.68]], "born_charges_e": [{"site": "N1", "mean": -0.76, "tensor": [[-0.41, 0, 0], [0, -0.41, 0], [0, 0, -1.48]]}, {"site": "N2", "mean": -0.76, "tensor": [[-0.46, -0.03, 0], [-0.03, -0.46, 0], [0, 0, -1.36]]}, {"site": "H1", "mean": 0.24, "tensor": [[0.23, -0.01, -0.05], [-0.01, 0.23, -0.05], [-0.1, -0.1, 0.26]]}, {"site": "H2", "mean": 0.15, "tensor": [[0.12, -0.02, -0.01], [-0.02, 0.12, -0.01], [-0.02, -0.02, 0.21]]}, {"site": "H3", "mean": 0.08, "tensor": [[0.11, -0.01, -0.04], [-0.01, 0.11, -0.04], [-0.02, -0.02, 0.01]]}, {"site": "H4", "mean": 0.1, "tensor": [[0.12, -0.01, 0.04], [-0.01, 0.12, 0.04], [0.02, 0.02, 0.05]]}, {"site": "Cd", "mean": 2.92, "tensor": [[2.62, -0.05, 0], [-0.05, 2.62, 0], [0, 0, 3.52]]}, {"site": "C1", "mean": 0.44, "tensor": [[0.25, 0.17, 0], [0.17, 0.25, 0], [0, 0, 0.84]]}, {"site": "C2", "mean": -0.16, "tensor": [[-0.12, 0.01, 0], [0.01, -0.12, 0], [0, 0, -0.22]]}, {"site": "C3", "mean": -0.17, "tensor": [[-0.13, 0.01, 0], [0.01, -0.13, 0], [0, 0, -0.24]]}, {"site": "C4", "mean": 0.46, "tensor": [[0.21, 0.18, 0], [0.18, 0.21, 0], [0, 0, 0.97]]}, {"site": "C5", "mean": 0.27, "tensor": [[0.1, 0.04, -0.31], [0.04, 0.1, -0.31], [0.17, 0.17, 0.63]]}, {"site": "C6", "mean": 0.29, "tensor": [[0.15, 0.09, 0.32], [0.09, 0.15, 0.32], [-0.11, -0.11, 0.58]]}, {"site": "C7", "mean": -0.31, "tensor": [[-0.13, -0.02, 0.35], [-0.02, -0.13, 0.35], [0.02, 0.02, -0.67]]}, {"site": "C8", "mean": -0.32, "tensor": [[-0.15, -0.02, -0.32], [-0.02, -0.15, -0.32], [-0.04, -0.04, -0.67]]}, {"site": "O", "mean": -1.74, "tensor": [[-1.08, -0.05, -0.07], [0.16, -2.4, -0.66], [0.01, -0.65, -1.73]]}, {"site": "S", "mean": 3.98, "tensor": [[3.91, 0.4, 0], [-0.4, 3.91, 0], [0, 0, 4.13]]}]}, "ground_state": {"method": "r²SCAN+rVV10", "program": "dft", "energy_above_hull_meV_per_atom": 310, "magnetic_order": "none"}, "notes_on_the_results": {"notes": ["The structure's stability wasn't tested in HSE06. In r²SCAN+rVV10 a vibration at Γ is imaginary, at 65i cm⁻¹."]}, "run_times": {"this_property": ["HSE06 single point (56 atoms, 8 k-points): 56 s on 16 vCPUs (Intel Xeon).", "HSE06 DFPT permittivity and Born charges with their ground state (56 atoms, 8 k-points, further k-points of its own for the field's response): 2.9 min on 32 vCPUs (Intel Xeon).", "Together these used 1.8 vCPU-hours."]}}